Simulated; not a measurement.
{"what": "The least recoil energy that knocks O off a surface, as in sputtering and in the ion step of plasma atomic layer etching", "surface": "bare MgO(100)", "kick": "It's given to the O atom, 50° from the outward normal, towards one azimuth that was drawn at random from those with no atom straight ahead.", "series": "Other records change the material, its ending, the modifier, its coverage, the kicked atoms or the angle.", "method": "Born–Oppenheimer molecular dynamics in plane-wave PAW DFT, with r²SCAN in VASP, a cutoff of 400 eV and no dipole correction. It has Γ alone, Gaussian smearing of 0.08 eV, whose free energy it follows, and the PAW files Mg and O.", "search": "The kicked atoms are given one common velocity, and the rest start still, at 0 K. Velocity Verlet moves them on VASP's forces, with no thermostat and a time step that keeps each move under about 0.1 Å. As bonds stretch, the electrons are solved again from spin-polarised starts, and a lower state is taken. A trial near the threshold then goes back to about where that state became the lower. The energy that it still gains is added to the outward motion of the kicked atoms and their ligands. A trial ends once the leading atom has turned back, or has come clear, with whatever it carries, by 2.5 Å more than the covalent radii's sum and at least 4 Å, or by 0.8 Å less once it's over the whole slab and pulled by under 0.2 eV/Å. One that does neither in 1.6 ps or 700 steps, or that nears the slab's next image, counts as not leaving. One that is clear counts as leaving if it has energy to spare. That is its kinetic energy along the normal, less the binding that remains and the numerical drift of the total energy, of which a hot molecule, or one with atoms that weren't kicked, is charged only its rise's share. The binding comes from the slab and the fragment calculated apart, each neutral and as it stands. Kicks are tried until one that takes it off and one that doesn't lie within 6%. That assumes that a stronger kick never does less, which can fail where the atom runs into others or can take them with it. Where that seemed likely, a weaker kick was tried too.", "limits": "This is one site and one direction, and counts only the first flight. What leaves is taken to be neutral, and the electrons stay in their lowest state that was found. Their total spin is free to change, which a real flight may be too quick for, and would then cost more. There are no vibrations, which would spread the threshold, and no spin–orbit coupling, which would lower it for a heavy open-shell atom. It isn't the ion energy at which sputtering begins, since an ion passes on only part of its energy, and that has to be turned outwards.", "check_against_measurements": "Three thresholds in r²SCAN were checked against electron-beam damage. A threshold's largest part is the energy to free an atom, which was checked by 24 elements' cohesive energies, without zero-point or spin–orbit terms. In r²SCAN those are a mean of 0.36 eV (6%) off, and the differences between elements 0.51 eV (25%), of which 94% have the right sign. The three thresholds meet the marks that were set beforehand, and those differences miss theirs, of 20%. Neither check has a surface of this sort, so it's unchecked.", "slab": "Mg₄₈O₄₈, over 141 Å². The slab was cut from the bulk crystal, with 3 planes, of which the lowest is held. Its back is bare and relaxed. Its lattice is r²SCAN+rVV10's, from our DFT code. Its free atoms were relaxed in r²SCAN in VASP, to a largest force of 0.04 eV/Å.", "threshold_in_r²SCAN": {"eV": 13.2, "between_eV": [12.71, 13.41], "found": "where the spare energy vanishes, by interpolation", "the_O_leaves_just_above_it_as": "O", "ratio_to_the_frozen_removal_energy": 1.39}, "the_kicked_atoms": {"about": "In r²SCAN, before the kick. Bonds are judged by distance, up to 1.25 times the covalent radii's sum, but none is counted between a compound's cations, and only one for an H on a non-metal. Bader's charges scatter by about 0.1 e between like atoms.", "kicked_mass_Da": 16.0, "depth_of_the_O_under_the_highest_atom_Å": 0.0, "bonds_to_the_rest_Å": {"O–Mg": [2.1, 2.1, 2.1, 2.1, 2.12]}, "in_the_way": "Going straight, a kicked O would pass 1.76 Å from Mg 65. They're 2.10 Å apart at rest, and their covalent radii sum to 2.07. So it probably has to squeeze past, and the threshold may not be a measure of its bonds alone.", "Bader_charges_e": {"the_kicked_O": -1.67, "mean_of_the_atoms_that_hold_it": {"Mg": 1.67}}, "the_slab's_gap_on_these_k_points_eV": 4.14}, "frozen_removal_energy": {"about": "The energy to take the kicked atoms far away with every atom frozen, theirs and the slab's, as single points on the r²SCAN structure. The slab and the free atoms are each neutral, and each the lowest that a few starting spins led to. The other methods start from r²SCAN's electronic states, and only rVV10 has long-range dispersion. Nothing relaxes, so it's more than a desorption energy.", "eV": {"r²SCAN": 9.51, "r²SCAN+rVV10": 9.58, "PBEsol": 9.54, "RPBE": 8.68, "HSE06": 9.02}, "the_methods": "agree that it costs energy", "spread_eV": 0.9, "spread_%_of_r²SCAN's": 9.5, "moments_in_r²SCAN_μB": {"free O": 2, "the slab that is left": 0.0}}, "trials_in_r²SCAN": [{"kick_eV": 12.71, "outcome": "O comes clear, but would fall back", "after_fs": 94, "steps_calculated": 75, "highest_rise_Å": 4.4, "kinetic_energy_along_the_normal_eV": 0.42, "binding_that_remains_eV": 0.86, "spare_eV": -0.39, "drift_of_the_total_energy_%_of_the_kick": -0.3}, {"kick_eV": 13.41, "outcome": "O leaves", "after_fs": 76, "steps_calculated": 88, "highest_rise_Å": 4.34, "kinetic_energy_along_the_normal_eV": 1.12, "binding_that_remains_eV": 0.88, "spare_eV": 0.14, "drift_of_the_total_energy_%_of_the_kick": 0.8}, {"kick_eV": 13.73, "outcome": "O leaves", "after_fs": 72, "steps_calculated": 66, "highest_rise_Å": 4.34, "kinetic_energy_along_the_normal_eV": 1.38, "binding_that_remains_eV": 0.91, "spare_eV": 0.36, "gained_by_changes_of_spin_state_eV": 0.05, "drift_of_the_total_energy_%_of_the_kick": 0.9}, {"kick_eV": 21.18, "outcome": "O leaves", "after_fs": 46, "steps_calculated": 70, "highest_rise_Å": 4.31, "kinetic_energy_along_the_normal_eV": 5.69, "binding_that_remains_eV": 1.13, "spare_eV": 4.46, "gained_by_changes_of_spin_state_eV": 0.08, "drift_of_the_total_energy_%_of_the_kick": 0.5}], "the_slowest_flight_that_left": {"about": "In r²SCAN, after the kick of 13.41 eV. The rise, the kinetic energy and the pull are along the normal, for the centre of mass of the kicked atoms with any ligands that hung on them, less any that have broken away. Their moment is that within the PAW spheres, which hold only part of it.", "columns": ["fs", "rise_Å", "kinetic_energy_eV", "the_cell's_potential_energy_eV", "pull_back_eV_per_Å", "moment_μB"], "rows": [[6.56, 0.53, 5.11, 2.38, 0.47, 0.0], [13.24, 1.05, 5.09, 4.69, 0.38, 0.0], [19.88, 1.56, 4.53, 5.8, 1.71, 0.53], [26.22, 2.01, 3.68, 6.99, 1.97, 0.66], [34.51, 2.52, 2.72, 8.38, 1.74, 0.72], [43.84, 3.02, 2.03, 8.97, 1.24, 0.93], [55.8, 3.56, 1.48, 9.59, 0.77, 1.01], [67.3, 4.02, 1.22, 10.14, 0.36, 1.1]], "hardest_pull_eV_per_Å": 1.98, "at_a_rise_of_Å": 2.08, "as_O_comes_clear": {"angle_from_the_normal_deg": 44, "kinetic_energy_of_its_sideways_motion_eV": 1.06, "kinetic_energy_of_the_slab_eV": 0.97, "largest_move_of_an_atom_of_the_slab_Å": 0.59}}, "least_energy_of_a_particle_that_could_give_the_kick": {"about": "By the kinematics of one elastic head-on collision, from the r²SCAN threshold. They hold only for one direct hit from behind the atom, as by an electron that has crossed a thin foil, and aren't thresholds for a plasma's ions.", "an_ion_eV": {"He": 20.7, "Ne": 13.4, "Ar": 16.2, "Kr": 24.6, "Xe": 34.2}, "an_electron_keV": 88.8}, "tests_of_the_method": {"The frozen removal energy in r²SCAN on a shifted 2×2 mesh": {"eV": 9.61, "difference_eV": 0.1, "difference_%": 1.1}}, "structure": {"about": "In Å, with atoms counted from 0.", "cell": [[11.866, 0.0, 0.0], [0.0, 11.866, 0.0], [0.0, 0.0, 18.2]], "symbols": ["Mg", "Mg", "Mg", "Mg", "Mg", "Mg", "Mg", "Mg", "Mg", "Mg", "Mg", "Mg", "Mg", "Mg", "Mg", "Mg", "O", "O", "O", "O", "O", "O", "O", "O", "O", "O", "O", "O", "O", "O", "O", "O", "Mg", "Mg", "Mg", "Mg", "Mg", "Mg", "Mg", "Mg", "Mg", "Mg", "Mg", "Mg", "Mg", "Mg", "Mg", "Mg", "O", "O", "O", "O", "O", "O", "O", "O", "O", "O", "O", "O", "O", "O", "O", "O", "Mg", "Mg", "Mg", "Mg", "Mg", "Mg", "Mg", "Mg", "Mg", "Mg", "Mg", "Mg", "Mg", "Mg", "Mg", "Mg", "O", "O", "O", "O", "O", "O", "O", "O", "O", "O", "O", "O", "O", "O", "O", "O"], "positions": [[11.847, 11.859, 2.04], [11.847, 2.96, 2.04], [11.847, 5.926, 2.04], [11.847, 8.892, 2.04], [2.948, 11.859, 2.04], [2.948, 2.96, 2.04], [2.948, 5.926, 2.04], [2.948, 8.892, 2.04], [5.915, 11.859, 2.04], [5.915, 2.96, 2.04], [5.915, 5.926, 2.04], [5.915, 8.892, 2.04], [8.881, 11.859, 2.04], [8.881, 2.96, 2.04], [8.881, 5.926, 2.04], [8.881, 8.892, 2.04], [1.464, 1.476, 2.0], [1.464, 4.442, 2.0], [1.464, 7.408, 2.0], [1.464, 10.375, 2.0], [4.431, 1.476, 2.0], [4.431, 4.442, 2.0], [4.431, 7.408, 2.0], [4.431, 10.375, 2.0], [7.397, 1.476, 2.0], [7.397, 4.442, 2.0], [7.397, 7.408, 2.0], [7.397, 10.375, 2.0], [10.364, 1.476, 2.0], [10.364, 4.442, 2.0], [10.364, 7.408, 2.0], [10.364, 10.375, 2.0], [1.465, 1.476, 4.121], [1.465, 4.442, 4.121], [1.465, 7.409, 4.121], [1.465, 10.375, 4.121], [4.431, 1.476, 4.121], [4.431, 4.442, 4.121], [4.431, 7.409, 4.121], [4.431, 10.375, 4.121], [7.397, 1.476, 4.121], [7.397, 4.442, 4.121], [7.397, 7.409, 4.121], [7.397, 10.375, 4.121], [10.364, 1.476, 4.121], [10.364, 4.442, 4.121], [10.364, 7.409, 4.121], [10.364, 10.375, 4.121], [11.847, 11.858, 4.121], [11.847, 2.959, 4.121], [11.847, 5.925, 4.121], [11.847, 8.892, 4.121], [2.948, 11.858, 4.121], [2.948, 2.959, 4.121], [2.948, 5.925, 4.121], [2.948, 8.892, 4.121], [5.914, 11.858, 4.121], [5.914, 2.959, 4.121], [5.914, 5.926, 4.121], [5.914, 8.892, 4.121], [8.881, 11.858, 4.121], [8.881, 2.959, 4.121], [8.881, 5.926, 4.121], [8.881, 8.892, 4.121], [11.847, 11.858, 6.2], [11.847, 2.959, 6.2], [11.847, 5.925, 6.2], [11.847, 8.892, 6.2], [2.948, 11.858, 6.2], [2.948, 2.959, 6.2], [2.948, 5.925, 6.2], [2.948, 8.892, 6.2], [5.914, 11.858, 6.2], [5.914, 2.959, 6.2], [5.914, 5.925, 6.2], [5.914, 8.892, 6.2], [8.881, 11.858, 6.2], [8.881, 2.959, 6.2], [8.881, 5.925, 6.2], [8.881, 8.892, 6.2], [1.465, 1.476, 6.241], [1.465, 4.442, 6.241], [1.465, 7.408, 6.242], [1.465, 10.375, 6.241], [4.431, 1.476, 6.242], [4.431, 4.442, 6.242], [4.431, 7.409, 6.241], [4.431, 10.375, 6.242], [7.397, 1.476, 6.242], [7.397, 4.442, 6.242], [7.398, 7.409, 6.242], [7.397, 10.375, 6.242], [10.364, 1.476, 6.242], [10.364, 4.442, 6.242], [10.364, 7.409, 6.242], [10.364, 10.375, 6.241]], "held_atoms": [0, 1, 2, 3, 4, 5, 6, 7, 8, 9, 10, 11, 12, 13, 14, 15, 16, 17, 18, 19, 20, 21, 22, 23, 24, 25, 26, 27, 28, 29, 30, 31], "kicked_atoms": [80], "direction_of_the_kick": [-0.766, 0.024, 0.643], "moves_of_over_0.2_Å_by_the_end_of_the_trial_at_13.41_eV": {"Mg 64": [-0.34, -0.04, 0.48], "Mg 65": [-0.32, 0.05, 0.46], "Mg 76": [-0.2, -0.04, -0.04], "Mg 77": [-0.2, 0.04, -0.04], "O 80": [-3.68, -0.01, 4.34], "O 92": [0.03, 0.01, 0.27]}}, "run_times": ["r²SCAN relaxation in VASP (96 atoms): 260 s on 16 vCPUs (AMD EPYC).", "single point in VASP (r²SCAN), 8 runs (95 to 96 atoms): 130 to 777 s each on 16 vCPUs (AMD EPYC, Intel Xeon).", "single points of a free atom or molecule in VASP, in several spin states (r²SCAN) (1 atoms): 37 s on 16 vCPUs (AMD EPYC).", "a leg of a r²SCAN trajectory in VASP, 8 runs (96 atoms): 1,936 to 5,250 s each on 16 vCPUs (AMD EPYC, Intel Xeon).", "single points in VASP (r²SCAN, r²SCAN+rVV10, PBEsol, RPBE), 2 runs (95 to 96 atoms): 174 to 852 s each on 16 vCPUs (AMD EPYC, Intel Xeon).", "single points of a free atom or molecule in VASP, in several spin states (r²SCAN, r²SCAN+rVV10, PBEsol, RPBE) (1 atoms): 45 s on 16 vCPUs (AMD EPYC).", "r²SCAN single point in VASP, with Bader's charges by critic2 (96 atoms): 119 s on 16 vCPUs (AMD EPYC).", "single points in VASP (r²SCAN, HSE06), 2 runs (95 to 96 atoms): 266 to 314 s each on 16 vCPUs (AMD EPYC).", "single points of a free atom or molecule in VASP, in several spin states (r²SCAN, HSE06) (1 atoms): 55 s on 16 vCPUs (AMD EPYC)."]}